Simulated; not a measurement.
{"formula": "YAgTe2", "space_group": "P-42_1m", "property": "point defect", "of": {"defect": "Y vacancy"}, "method": {"name": "HSE06 supercell at one k-point, with the atoms held where r²SCAN+rVV10 left them after a search in PBEsol, and corrected for its size", "program": "VASP 6.6.1, with our DFT code for the band gap and the permittivities, and pydefect 0.10.1 for the correction", "known_error": "This sort of defect wasn't checked systematically, but donors' levels deeper than 0.1 eV were 0.3 eV from measured ones on average, and anion vacancies' 0.5 eV."}, "notes": ["Charges from +3 to −3 were calculated, in a supercell of 48 atoms whose images lie 10.1 Å apart. There, at one mean-value k-point, away from Γ, VASP relaxed 30 defect structures with PBEsol, and then, with r²SCAN+rVV10, the best at each charge that the defect held. A relaxation stops, often at its first step in the second functional, once it is predicted to gain under 4 meV more in the first or 8 meV in the second, and that gain is counted. One that runs out of steps may have up to 50 meV left. The size correction (after Kumagai and Oba) uses a static permittivity of 16.3 to 17.8 by axis.", "At a charge of −1 or above, the vacancy's holes can bond the anions around it in many ways. So further starting structures brought those anions together, or moved one towards the empty site. The most promising new structures, if any, were also relaxed in r²SCAN+rVV10, and count where it finds them clearly lower. A still lower one isn't ruled out.", "The remaining notes are on the crystal's structure and ground state.", "r²SCAN+rVV10 puts Cu's and Ag's filled d levels too high, so such a compound's gap is typically 0.6 to 1.1 eV too narrow, and can close."], "caution": "Some of these results are doubtful; see the notes after them.", "structure": {"cell": {"a": 7.114, "c": 4.633}, "sites": [["Ag", "2a", 0, 0, 0], ["Y", "2c", 0, 0.5, 0.2001], ["Te", "4e", 0.2026, 0.7026, 0.7129]], "relaxed_in": "r²SCAN+rVV10", "starting_structure": "a calculated one from the Materials Project"}, "values": {"host_band_gap_eV": 1.45, "stable_charges": null, "transition_levels": [{"charges": "-2/-3", "above_valence_band_eV": null, "below_conduction_band_eV": null}]}, "ground_state": {"method": "r²SCAN+rVV10", "program": "our DFT code", "energy_above_hull_meV_per_atom": 2, "magnetic_order": "none"}, "notes_on_the_results": {"notes": ["VASP then ran HSE06 on six of the defect's structures and on the perfect cell, with the atoms held. Those are the states that were stable in r²SCAN or might become so, and the hybrid hasn't tested any other charge. The valence-band top is the perfect cell's highest level, moved by r²SCAN's step from its k-point to the true top, and the gap of 1.4 eV is HSE06's by our DFT code. These values leave out spin–orbit coupling, which narrows the ground state's gap by 0.03 eV.", "A carrier is widely spread in the hybrid. In so small a cell its exchange with itself and the size correction then make its level too deep, so that isn't settled. In our tests such acceptors came out 0.15 to 0.35 eV deeper than measured.", "A charge of +1 isn't counted, since its last carriers are probably the band's own, which only so small a cell holds near the defect.", "As the Fermi level rises through the gap, the defect's charge seems to go from +1 to −2, then −3. (+1/−2) isn't settled: at a charge of 0, a further hole may well be held like the one before it, but this method can't show by how much. The charge of +1 may not be stable at all, since the state at a charge of −1 may lie lower. (−2/−3) isn't settled, and came out 0.30 eV above the valence-band top and 1.15 eV below the conduction-band bottom.", "Counting from the valence-band top, the study from r²SCAN+rVV10's energies, in the same gap, has (+1/−2) unsettled at 0.18 eV; (−2/−3) at 0.20 eV. Not all of that study's levels are settled.", "At a charge of −3, its 6 nearest Te (at first 3.02 to 3.13 Å away) move by up to 0.1 Å outwards and 0.1 Å inwards, and its 4 nearest Ag (at first 3.68 Å away) move about 0.05 Å inwards. At a charge of −2, with one unpaired electron and 47% of the atoms' spin on five Te, its 6 nearest Te (at first 3.02 to 3.13 Å away) move by up to 0.1 Å outwards and 0.1 Å inwards, and its 4 nearest Ag (at first 3.68 Å away) move about 0.05 Å inwards. At a charge of +1, one Te atom nearby moves 2.5 Å, into the empty site, and then has 4 Te at 2.85 to 3.27 Å and 1 Ag at 3.27 Å.", "At a charge of −2 a carrier has a wide orbital, which in so small a cell gains up to 0.09 eV too much by exchange with itself, so it may be bound that much less.", "These further numbers aren't settled. By HSE06's own states, at +2, +1, 0, −1, −2 and −3, (−1/−2) lies 0.08 eV inside the valence band, the metastable (0/−1) lies 0.09 eV above the valence-band top and (+1/−2) lies 0.25 eV above the valence-band top. The energy of so spread a hole depends on the cell. At its one k-point, the perfect crystal's highest filled level lies 0.32 eV below the valence-band top, and the hole gains up to 0.09 eV by exchange with itself.", "At a charge of +1 it has in effect become Te on Y's site beside a vacancy of Te. No barrier to that change was calculated, so a plain vacancy may persist, with other levels. Only the nearest neighbours are listed, so longer bonds may be left out.", "The remaining notes are on the crystal's structure and ground state.", "Only estimates put some other structures of this formula higher, so one may still be lower. They rest on stored DFT results in our DFT code's r²SCAN, shifted by a fit to the scale of our DFT code's r²SCAN+rVV10. Only the shift depends on structures that a learned potential relaxed."]}, "run_times": {"this_property": ["Our DFT code, r²SCAN single point, 2 runs (8 atoms): 10 s (48 k-points) and 25 s (160 k-points) on 4 vCPUs.", "Our DFT code, r²SCAN single point with band energies, 5 runs (8 atoms): from 9 s (48 k-points, bands at 6 k-points) to 16 s (48 k-points, bands at 46 k-points) on 4 vCPUs, summing to 64 s.", "Our DFT code, HSE06 single point with band energies (8 atoms, 64 k-points, bands at 2 k-points): 65 s on 16 vCPUs (AMD EPYC).", "Our DFT code, r²SCAN DFPT Γ-point phonons, permittivity and Born charges with their ground state (8 atoms, 90 k-points, further k-points of its own for the field's response): 65 s on 16 vCPUs (AMD EPYC).", "pydefect, finite-size charge corrections, 42 runs: 2 to 3 s each on 4 vCPUs, summing to 1.9 min.", "Its runs, timed or not, include those on the perfect crystal, and the semilocal search for the defect's structures."]}}